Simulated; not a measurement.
{"formula": "La4PtAl12", "space_group": "Im-3m", "property": "relaxed structure and formation energy", "method": {"name": "r²SCAN", "program": "dft", "known_error": "On alloys and other crystals with few anions or none in our tests, it missed measured formation enthalpies by 0.05 eV per atom and volumes by 1.5% on average. Its competing phases and elements may have used any of our builds. Put on one zero, their energies agreed within 0.13 meV per atom in nine of ten, but about one magnetic run in fifty ended in another state."}, "notes": ["A learned potential took the relaxation's first steps, and DFT finished it. No distortion of lower symmetry was looked for, except any that an order of spins or orbitals brings, so the crystal may be unstable against one.", "The values with spin–orbit coupling rest on a further run, with no atom moved. All the others leave it out.", "The hull is built from a list of measured and predicted phases of these elements, in the same method. Most of those were relaxed by a learned potential and then loosely by DFT, which in a few left the potential's cell as it was.", "In our tests the cohesive energies of 22 transition metals missed by 0.4 eV per atom on average, and a compound carries its elements' errors in proportion.", "The states at the Fermi level are averaged over about 0.1 eV.", "A label such as Al1 counts that element's sites, in the structure's order.", "The formation energy is relative to double hcp La, fcc Pt and fcc Al.", "Our list of phases has no other structure of this formula, so none was compared."], "values": {"formation_energy_eV_per_atom": -0.537, "energy_above_hull_meV_per_atom": 76, "cohesive_energy_eV_per_atom": 4.33, "band_gap_eV": 0.0, "states_at_fermi_level_per_eV_per_atom": 0.22, "unenhanced_sommerfeld_coefficient_mJ_per_K2_per_mol_of_atoms": 0.52, "density_g_per_cm3": 5.03, "volume_Å3_per_atom": 20.85, "magnetic_order": "none", "formation_energy_with_spin_orbit_eV_per_atom": -0.535, "band_gap_with_spin_orbit_eV": 0.0, "states_at_fermi_level_with_spin_orbit_per_eV_per_atom": 0.22, "dimensions_of_bonding": 3, "is_polar": false, "nearest_neighbours_Å": {"Pt–Al": 2.61, "Al–Al": 2.9, "La–Al": 3.15}, "neighbours": {"La": "12 Al (6 at 3.15 and 6 at 3.18 Å) [cuboctahedron]", "Pt": "6 Al at 2.61 Å [octahedron]", "Al1": "8 Al (4 at 2.90 and 4 at 3.15 Å) and 4 La at 3.15 Å [cuboctahedron]", "Al2": "1 Pt at 2.61 Å, 4 Al at 2.90 Å and 4 La at 3.18 Å"}, "shortest_distances_of_other_pairs_Å": {"La–Pt": 3.86}, "lowest_mixture_of_other_formulas": [{"formula": "LaAl3", "space_group": "P6_3/mmc", "share_of_atoms": 0.523, "formation_energy_eV_per_atom": -0.481, "structure_is_from": "the Materials Project"}, {"formula": "La4Pt9Al24", "space_group": "P-1", "share_of_atoms": 0.242, "formation_energy_eV_per_atom": -0.968, "structure_is_by_analogy": true}, {"formula": "LaAl2", "space_group": "Fd-3m", "share_of_atoms": 0.235, "formation_energy_eV_per_atom": -0.541, "structure_is_from": "the Materials Project"}], "energy_above_that_mixture_meV_per_atom": 76}, "structure": {"cell": {"a": 8.917}, "sites": [["La", "8c", 0.25, 0.25, 0.25], ["Pt", "2a", 0, 0, 0], ["Al", "12d", 0.25, 0, 0.5], ["Al", "12e", 0.2927, 0, 0]], "relaxed_in": "r²SCAN", "before_relaxation": {"source": "a guess, made by putting other elements into a known structure and scaling its cell", "space_group": "Im-3m", "cell": {"a": 8.912}, "sites": [["La", "8c", 0.25, 0.25, 0.25], ["Pt", "2a", 0, 0, 0], ["Al", "12d", 0.25, 0, 0.5], ["Al", "12e", 0.2926, 0, 0]]}}, "notes_on_the_results": {"notes": ["No moments survive from a start with parallel spins."]}, "run_times": {"relaxation_and_ground_state": ["The learned potential PET-MAD, first guess at the structure, which DFT may not use (17 atoms): 10 s on 4 vCPUs (AMD EPYC).", "r²SCAN single point, 4 runs (17 atoms): from 8 s (5×5×5 k-mesh, light settings) to 14 s (5×5×5 k-mesh, spin-polarised, light settings) on 4 vCPUs (AMD EPYC), summing to 49 s.", "r²SCAN relaxation (17 atoms, 5×5×5 k-mesh, 4 steps): 7 s on 16 vCPUs (AMD EPYC).", "r²SCAN single point with band energies (17 atoms, 5×5×5 k-mesh, bands at 47 k-points): 13 s on 16 vCPUs (AMD EPYC).", "r²SCAN single point with density of states (17 atoms, 4×4×4 k-mesh, 8×8×8 k-mesh for the density of states): 11 s on 4 vCPUs (AMD EPYC).", "r²SCAN+SOC single point with density of states (17 atoms, 4×4×4 k-mesh, 8×8×8 k-mesh for the density of states): 22 s on 16 vCPUs (AMD EPYC).", "Together these used 16 vCPU-minutes."]}}